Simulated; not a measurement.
{"fragment": "SiI2N(C(CH3)(NCH3))(CH3)", "formula": "SiC4H9N2I2", "face": "ScSi(010)", "about": "Part of a network of reactions for the thermal atomic layer deposition of ScSi on itself. The slab was cut from the crystal at rev-vdW-DF2's lattice (a = 3.975, b = 9.870, c = 3.658 Å), and is 7.6 Å thick, with its lowest 50% of atoms held and Sc and Si outermost. In rev-vdW-DF2 it had the lowest surface energy of 26 endings of 9 low-index faces that aren't polar, each in its smallest cell, at chemical potentials midway between those of the film's equilibria with its two neighbouring solids. In rev-vdW-DF2's tests of this slab with Cl, CO and an adatom, a finer k-mesh than the energies' moved an energy of adsorption by up to 0.01 eV (0.6%), a wider cell (where the site was the same) by 0.007 eV (0.3%), and more held layers by 0.02 eV (1.1%), where the percentages are of those energies' mean size. Its low work function can bring the program's warning of density in the vacuum, but 7.5 Å more vacuum moved the energies of HN(CH₃)₂, CH₃ and Br by at most 0.001 eV (0.1% of their binding).", "method": "Plane-wave PAW DFT. rev-vdW-DF2 made the structures and vibrations, from starts that learned potentials proposed, and r²SCAN+rVV10, optB88-vdW and RPBE are single points on those structures. optB88-vdW is close kin to rev-vdW-DF2, so their agreement shows little, and RPBE has no dispersion, so it binds large fragments too weakly. A star marks what is adsorbed. Each fragment is alone in its cell on a clean face, where a film that grows is crowded and rough. Energies are electronic, with no zero-point energy unless they say so. The slab is Sc32Si32, with its lowest 32 atoms held, in a cell of 1.16 nm² by 25 Å, with a dipole correction. Its k-mesh is 2×2 shifted for structures and 3×3 for energies, which are extrapolated from a Gaussian smearing of 0.2 eV. Each energy had a search for lower electronic states. rev-vdW-DF2's also tested for a magnet, and the other methods have spin only where it found one. Free molecules and solids were relaxed in rev-vdW-DF2 too, in cells and meshes of their own, and each method has one cutoff for them and the slab. Atoms count as bonded within 1.22 times the sum of their covalent radii plus 0.1 Å, and hollows of different stacking aren't told apart. Wavenumbers are with the slab held still, so by the reduced mass the stretch of a bond to one of its atoms is too low, by up to about half where that atom is much the lighter.", "search": "The learned potential PET-MAD relaxed 112 starts, which were made by docking it at random sites. It then tried 96 changes to the lowest. Another learned potential relaxed 144 more starts. DFT relaxed 6 of the proposed structures.", "known_errors": ["Against 9 binding energies of H, O and small molecules on Ru, Rh and Ir, derived from measurements, the mean absolute error was 0.33 eV (29% of the mean size) in rev-vdW-DF2, 0.49 (43%) in r²SCAN+rVV10, 0.33 (29%) in optB88-vdW and 0.29 (25%) in RPBE. In rev-vdW-DF2, all of them were too strong. RPBE's error is mostly that of NH₃ and two alkanes, which it binds too weakly or not at all. In rev-vdW-DF2, 7 differences between them of over 0.2 eV (0.61 on average) were 25% off, and 100% had the right sign. So rev-vdW-DF2 missed our pass mark (0.2 eV and 25%, with differences under 50% off and 85% right in sign). Trends between faces are barely tested. No measured case had a halogen, a precursor or a large ligand, or was on Mo or a compound.", "A random 75 early fragments were searched again, about three times as hard and from another seed. In rev-vdW-DF2 that found a state over 0.1 eV lower (3% of a mean formation energy) in 6 of them, by at most 0.8 eV. The larger ones among them had had about 50 to 65 starts on PET-MAD, where later ones have 112."], "first_starts_that_became_something_else_on_PET-MAD": {"SiN(C(CH3)(NCH3))(CH3)* + 2 I*": 60, "cyclo[C(CH3)(NCH3)N(CH3)Si]* + 2 I*": 16, "[CH3][N]1[Si]2[N]([CH3])[C]12[CH3]* + 2 I*": 9, "SiIN(C(CH3)(NCH3))(CH3)* + I*": 9, "others": 8}, "formation_energy_eV": {"reaction": "4 CH4(g) + 2 NH3(g) + SiH4(g) + 2 HI(g) → SiI2N(C(CH3)(NCH3))(CH3)* + 9.5 H2(g)", "rev-vdW-DF2": 0.14, "r²SCAN+rVV10": 0.77, "optB88-vdW": -0.26, "RPBE": 3.5, "range": "3.76 eV, 322% of their mean size (1.03 eV without RPBE)", "signs": "differ"}, "in_rev-vdW-DF2": {"bonded": "C to 1 Sc (×2); H to 1 Sc; N to 2 Sc; N to 1 Sc; I to 2 Sc; I to 1 Sc", "bonds_to_the_slab_Å": {"C1–Sc(s)": [2.67], "H2–Sc(s)": [2.29], "N5–Sc(s)": [2.15, 2.29], "C6–Sc(s)": [2.25], "N11–Sc(s)": [2.35], "I17–Sc(s)": [3.04, 3.11], "I18–Sc(s)": [2.93]}, "own_bonds_Å": {"C1–N5": 1.47, "N5–C6": 1.42, "C6–C7": 1.5, "C6–N11": 1.51, "N11–C12": 1.5, "N11–Si16": 1.81, "Si16–I17": 2.91, "Si16–I18": 2.75}, "bader_charge_e": -1.84, "bader_charges_e": {"C1": 0.29, "N5": -1.21, "C6": 0.36, "C7": 0.02, "N11": -1.41, "C12": 0.26, "Si16": 1.08, "I17": -0.56, "I18": -0.55}, "work_function_eV": {"clean": 2.93, "with_it": 3.41}, "d_band_centre_of_the_bonded_atoms_when_clean_eV": 1.38, "largest_move_of_a_slab_atom_Å": 0.47, "wavenumbers_cm-1": "27 47 51 58 82 82 88 108 118 142 168 173 192 217 220 232 256 273 279 316 340 410 422 560 599 734 820 927 982 989 1050 1062 1083 1110 1141 1195 1331 1381 1387 1393 1400 1421 1424 1442 1482 2685 2850 2872 2882 2898 2928 2951 2970 2995", "poses_and_their_eV_above_it_on_the_structures_mesh": [["C to 1 Sc (×2); H to 1 Sc; N to 2 Sc; N to 1 Sc; I to 2 Sc; I to 1 Sc", 0.0], ["C to 1 Sc (×2); N to 2 Sc; N to 1 Sc; Si to 1 Sc; I to 2 Sc", 0.0]], "structure_Å": "C1 0.00 0.00 2.69; H2 0.82 0.64 2.27; H3 0.50 -0.97 2.89; H4 -0.26 0.48 3.66; N5 -1.15 -0.07 1.79; C6 -2.48 -0.18 2.27; C7 -2.95 0.95 3.15; H8 -2.86 1.90 2.59; H9 -4.00 0.85 3.47; H10 -2.35 1.05 4.08; N11 -2.85 -1.57 2.70; C12 -1.75 -2.45 3.20; H13 -0.94 -2.49 2.46; H14 -2.14 -3.48 3.32; H15 -1.33 -2.11 4.16; Si16 -4.28 -1.80 3.79; I17 -6.50 -0.37 2.60; I18 -5.06 -4.33 3.03; Sc(s) -0.12 0.94 0.19; Sc(s) -2.39 -1.42 0.41; Sc(s) -7.79 -1.63 0.07; Sc(s) -5.41 0.99 0.11; Sc(s) -4.91 -4.33 0.10"}, "doubts": ["Some of these results are doubtful; see the notes after them."], "notes_on_the_results": {"doubts": ["In DFT 4 of its 6 starts didn't stay whole, and the lowest of those became SiN(C(CH3)(NCH3))(CH3)* + 2 I*, so this minimum may be a high and short-lived one, whose energy is no guide to how strongly the face binds it."]}, "run_times": ["a search for a fragment's poses with the learned potential PET-MAD (82 atoms): 979 s on 16 vCPUs (AMD EPYC).", "relaxations with a learned potential, and not DFT (82 atoms): 24 s on one shared H100.", "rev-vdW-DF2 relaxation of a slab, 7 runs (64 to 82 atoms): 66 to 627 s each on 16 vCPUs (AMD EPYC, Intel Xeon).", "rev-vdW-DF2 single point on a slab, with a search for lower electronic states, 4 runs (64 to 82 atoms): 26 to 298 s each on 16 vCPUs (AMD EPYC, Intel Xeon).", "r²SCAN+rVV10 single point on a slab, with a search for lower electronic states, 2 runs (64 to 82 atoms): 99 to 126 s each on 16 vCPUs (AMD EPYC).", "optB88-vdW single point on a slab, with a search for lower electronic states, 2 runs (64 to 82 atoms): 34 to 72 s each on 16 vCPUs (AMD EPYC, Intel Xeon).", "RPBE single point on a slab, with a search for lower electronic states, 2 runs (64 to 82 atoms): 48 to 99 s each on 16 vCPUs (Intel Xeon).", "rev-vdW-DF2 force constants of an adsorbate by finite differences in the DFT code, 3 runs (82 atoms): 511 to 682 s each on 16 vCPUs (AMD EPYC, Intel Xeon)."]}